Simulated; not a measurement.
{"formula": "Na2CuMnO4", "space_group": "P2/m", "property": "magnetocrystalline anisotropy and orbital moments", "method": {"name": "r²SCAN with spin–orbit coupling, in the projected form, by second variation", "program": "dft", "known_error": "Our tests hardly cover such a crystal, and so don't give its error. r²SCAN has no unique form for spins that can tilt. On 60 random magnets with small cells, in the DFT code but with older PAW data and coarser k-meshes, the spin–orbit part in its multicollinear form, which we trust less, differed from the projected form's by a median of 21%, and had the other sign for 6. In the projected form, second variation came within 10% of self-consistent runs for 56 of the 58 of those that had both."}, "notes": ["None of the insulators with first-row d³ or high-spin d⁵ ions that we set against measurement had a measured anisotropy over 0.3 meV per magnetic atom. Where the calculated one was larger, PBE and r²SCAN have differed by as much as a factor of two or three.", "The anisotropy is for 0 K, and includes the dipolar energy. We haven't tested the orbital moments against measurements.", "An element's sites are numbered as they come in the structure.", "The remaining notes are on the crystal's structure and ground state.", "In our tests on oxides, the gap in r²SCAN with a U missed measured ones by 0.5 eV on average, and was about as often too wide as too narrow.", "r²SCAN+U can choose the wrong magnetic order, or give one to a crystal that really has none."], "caution": "Some of these results are doubtful; see the notes after them.", "structure": {"cell": {"a": 5.864, "b": 2.807, "c": 5.946, "beta": 116.46}, "sites": [["Na", "1a", 0, 0, 0], ["Na", "1f", 0, 0.5, 0.5], ["Cu", "1e", 0.5, 0.5, 0], ["Mn", "1g", 0.5, 0, 0.5], ["O", "2m", 0.3084, 0, 0.8009], ["O", "2n", 0.2731, 0.5, 0.3142]], "relaxed_in": "r²SCAN+U (U = 3 eV on Cu and 1.7 eV on Mn)", "starting_structure": "a calculated one from the Alexandria database"}, "values": {"anisotropy_constant_MJ_per_m3": 1.06, "anisotropy_energy_meV_per_magnetic_atom": 0.58, "easy_axis": "[−0.59 0 1]", "hard_axis": "b", "direction_is_clear_of_the_known_error": null, "orbital_moments_μB": {"spins along [−0.59 0 1]": {"Mn": -0.017}, "spins along [1 0 0.81]": {"Mn": -0.003}}}, "ground_state": {"method": "r²SCAN+U", "program": "dft", "energy_above_hull_meV_per_atom": 76, "magnetic_order": "antiferromagnetic"}, "notes_on_the_results": {"notes": ["In the calculated order, spins are opposed in all of the Mn–Mn pairs at 2.81 Å. The real crystal's pattern can be another.", "These values may be far off, even in sign, since it is an insulator whose Mn has 4 of one spin's d orbitals, and none of the other's, over 80% full.", "Spin–orbit coupling is added to the collinear state by second variation. In r²SCAN the spin moments within atomic spheres are Mn ±3.16, O1 ±0.05 μB. This calculation leaves out the U, so its moments and gap differ from the ground state's. Without spin–orbit coupling, and on a rough k-mesh, the gap is about 0.3 eV.", "The easiest direction comes out as [−0.59 0 1]. Spins along [1 0 0.81] cost 0.58 meV per magnetic atom more, and along b, the hardest, 0.64. The barrier between the first two is K = 1.06 MJ/m³.", "In meV per magnetic atom, the energy along [1 0 0.81] less that along [−0.59 0 1] is made of +0.58 from spin–orbit coupling in second variation and +0.00 from the dipolar fields between the atoms (without a sample's shape). Half the change in each element's spin–orbit energy is Na +0.00, Cu +0.00, Mn +0.58, O −0.01. That splits what two elements cause together equally between them, and would add up to the first part if second order were exact.", "Orbital moments are means over a site's atoms, projected on orthogonalised (Löwdin) atomic orbitals, in second variation, and positive where parallel to the atom's spin.", "The dipolar part is summed over the spin density of the run without spin–orbit coupling. It leaves out each atom's field on itself, taking an atom to be all the points that lie nearest to it. With touching spheres as the atoms, it would be +0.03 meV per magnetic atom, in place of +0.00.", "In its projected form, r²SCAN sees the spin density only along the direction that is being tested, so a tilt of the spins away from that direction has no exchange field.", "The finest k-mesh has 800 points, with a smearing of 0.05 eV. The directions are compared by their free energies at that smearing. The PAW data and the cutoff, of 594 eV, are the defaults of the DFT code."]}, "run_times": {"this_property": ["r²SCAN single point (16 atoms, 100 k-points, spin-polarised): 54 s on 4 vCPUs (Intel Xeon).", "NumPy and SciPy, dipolar sum over the spin density: 19 s on 4 vCPUs (Intel Xeon).", "r²SCAN single point with force-theorem magnetic anisotropy, continued from the converged state (16 atoms, 100 k-points, 800-point k-mesh for the non-self-consistent bands, spin-polarised): 7.0 min on 4 vCPUs (Intel Xeon).", "Together these used 33 vCPU-minutes."]}}